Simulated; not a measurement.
{"formula": "Sr3CaAg", "space_group": "Cm", "property": "magnetic moments under pressure", "method": {"name": "r²SCAN, from cells of slightly less and more volume with the shape and atoms relaxed, at 0 K", "program": "dft", "known_error": "In our tests of r²SCAN on three strongly magnetic metals, the net moment's fall with pressure was within 12% of the measured one in two of them, but three times too small in YFe₂, and in 29 crystals whose d ln m/d ln V was 1 or more, another meta-GGA found no magnetic order in half, and typically differed by a factor of two in the rest."}, "notes": ["The remaining notes are on the crystal's structure and ground state.", "r²SCAN can give a metal moments that are too large, or that the real one lacks, and can choose the wrong order."], "caution": "The crystal's structure or ground state is in some doubt; see the notes after the results.", "structure": {"cell": {"a": 13.991, "b": 4.302, "c": 16.069, "beta": 115.4}, "sites": [["Sr", "2a", 0, 0, 0], ["Sr", "2a", -0.0008, 0, 0.3848], ["Sr", "2a", 0.2127, 0, 0.8522], ["Sr", "2a", 0.3294, 0, 0.1307], ["Sr", "2a", 0.6657, 0, 0.2581], ["Sr", "2a", 0.6744, 0, 0.6213], ["Ca", "2a", 0.3414, 0, 0.5033], ["Ca", "2a", 0.4561, 0, 0.7655], ["Ag", "2a", -0.0033, 0, 0.6375], ["Ag", "2a", 0.6626, 0, 0.9795]], "relaxed_in": "r²SCAN", "starting_structure": "a calculated one from the Alexandria database"}, "values": {"log_moment_slope_with_log_volume": -0.54, "hydrostatic_bulk_modulus_GPa": 15.8}, "ground_state": {"method": "r²SCAN", "program": "dft", "energy_above_hull_meV_per_atom": 14, "magnetic_order": "ferromagnetic", "kind_of_order_is_decided_in_this_method": false}, "notes_on_the_results": {"notes": ["With 2% less and more volume (steps of 0.02 in ln V), and the shape and atoms relaxed, in the same magnetic order, the pressure changes by +0.33 and −0.31 GPa, which is a bulk modulus of 15.8 GPa. Each 1% of volume changes a by 0.32%, b by 0.12% and c by 0.66%, and the angles too.", "The integral of the spin density's size, which is 0.33 μB per atom, changes by +1.05% when squeezed and by −1.12% when stretched, so d ln m/d ln V is −0.54. The net moment changes by +0.014 and −0.011 μB per formula unit.", "The remaining notes are on the crystal's structure and ground state.", "The magnetic order is undecided, since no order with opposed spins was tried."]}, "run_times": {"this_property": ["r²SCAN relaxation in a fixed cell, 9 runs (10 atoms, 216 k-points, spin-polarised): from 3.5 min (3 steps) to 6.4 min (4 steps) on 16 vCPUs (AMD EPYC), summing to 41 min."]}}